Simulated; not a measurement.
{"formula": "C30H44S4", "space_group": "P-1", "property": "effective masses", "method": {"name": "r²SCAN+rVV10 without spin–orbit coupling or phonons, as the bare bands' conductivity masses, averaged over each edge's carriers at 300 K", "program": "The DFT code and BoltzTraP2 26.3.1"}, "notes": ["A carrier's mass is the harmonic mean over directions.", "The distance to the next band is the least at one k-point, among the states within 0.1 eV of the edge.", "A density-of-states mass gives the effective density of states at 300 K, and can lie under the conductivity mass where a band isn't parabolic.", "Values are capped at 50 mₑ. A heavier mass is only rough, and the interpolation's noise can make it far too light.", "Coordinates of k are in the reciprocal axes of the conventional cell.", "The remaining notes are on the crystal's structure and ground state.", "In a crystal of molecules, the gap in r²SCAN+rVV10 was typically 35 to 45% narrower than by G₀W₀ in our tests."], "values": {"electron_mass_mₑ": 15, "electron_masses_by_direction_mₑ": {"at 3° from a": 6.4, "at 4° from c": 36, "at 5° from the normal to the ac plane": "over 50"}, "electron_density_of_states_mass_mₑ": 9.8, "effective_density_of_conduction_states_at_300_K_per_cm3": 7.7e+20, "conduction_bottom_at": "Γ", "distance_to_the_next_conduction_band_eV": 0.74, "hole_mass_mₑ": 5.1, "hole_masses_by_direction_mₑ": {"along a": 1.7, "at 18° from b": "over 50", "at 5° from the normal to the ab plane": "over 50"}, "hole_density_of_states_mass_mₑ": 7.3, "effective_density_of_valence_states_at_300_K_per_cm3": 5e+20, "valence_top_at": "zone-boundary point k = (0.5, −0.5, 0.5)", "distance_to_the_next_valence_band_eV": 0.34}, "structure": {"cell": {"a": 8.284, "b": 8.941, "c": 10.487, "alpha": 112.02, "beta": 92.75, "gamma": 107.45}, "sites": [["C", "2i", 0.0249, 0.2903, 0.1048], ["C", "2i", 0.0369, 0.8423, 0.8546], ["C", "2i", 0.0501, 0.7419, 0.392], ["C", "2i", 0.0645, 0.0996, 0.2274], ["C", "2i", 0.1387, 0.3706, 0.6455], ["C", "2i", 0.1609, 0.6898, 0.4757], ["C", "2i", 0.2175, 0.921, 0.902], ["C", "2i", 0.2475, 0.3222, 0.7339], ["C", "2i", 0.2554, 0.2041, 0.2711], ["C", "2i", 0.2896, 0.8487, 0.9761], ["C", "2i", 0.3501, 0.8016, 0.5146], ["C", "2i", 0.3542, 0.1423, 0.3552], ["C", "2i", 0.4345, 0.4406, 0.778], ["C", "2i", 0.4557, 0.749, 0.6017], ["C", "2i", 0.4692, 0.9322, 0.0204], ["H", "2i", 0.0079, 0.1015, 0.3204], ["H", "2i", 0.0463, 0.9641, 0.1651], ["H", "2i", 0.0625, 0.8768, 0.4511], ["H", "2i", 0.0993, 0.7366, 0.2956], ["H", "2i", 0.111, 0.6927, 0.5714], ["H", "2i", 0.1565, 0.3745, 0.1244], ["H", "2i", 0.15, 0.5053, 0.7019], ["H", "2i", 0.1482, 0.5553, 0.4152], ["H", "2i", 0.1902, 0.3632, 0.5497], ["H", "2i", 0.1914, 0.3243, 0.827], ["H", "2i", 0.2401, 0.1889, 0.6752], ["H", "2i", 0.2726, 0.3393, 0.3333], ["H", "2i", 0.2984, 0.1449, 0.4484], ["H", "2i", 0.3116, 0.2005, 0.178], ["H", "2i", 0.3392, 0.0076, 0.2934], ["H", "2i", 0.3627, 0.9365, 0.5729], ["H", "2i", 0.4008, 0.7539, 0.6958], ["H", "2i", 0.4025, 0.7954, 0.4192], ["H", "2i", 0.4438, 0.5734, 0.839], ["H", "2i", 0.4422, 0.6137, 0.5432], ["H", "2i", 0.4938, 0.438, 0.6867], ["H", "2i", 0.4889, 0.5952, 0.158], ["S", "2i", 0.1328, 0.6816, 0.9895], ["S", "2i", 0.3694, 0.0937, 0.8878]], "relaxed_in": "r²SCAN+rVV10", "starting_structure": "a measured one from the Crystallography Open Database"}, "ground_state": {"method": "r²SCAN+rVV10", "program": "dft", "energy_above_hull_meV_per_atom": 77, "magnetic_order": "none"}, "notes_on_the_results": {"notes": ["Electrons, whose edge lies at Γ: 6.36 mₑ at 3° from a, 36.5 at 4° from c and 97 at 5° from the normal to the ac plane, with a harmonic mean of 15.4. Their density-of-states mass, with all bands and valleys, is 9.81 mₑ. At the edge's own wavevector, the next band lies 0.76 eV higher. Among the states within 0.1 eV of the edge, that vertical distance falls to about 0.74 eV.", "Holes, whose edge lies at the zone-boundary point k = (0.5, −0.5, 0.5): 1.73 mₑ along a, 100 at 18° from b and 560 at 5° from the normal to the ab plane, with a harmonic mean of 5.10. Their density-of-states mass, with all bands and valleys, is 7.34 mₑ. At the edge's own wavevector, the next band lies 0.60 eV lower. Among the states within 0.1 eV of the edge, that vertical distance falls to about 0.34 eV."], "on_the_method": {"known_error": "We have no test on crystals of molecules or on bands as narrow as its electrons' and holes', whose masses depend strongly on the functional, and whose real carriers often hop as small polarons."}}, "run_times": {"this_property": ["r²SCAN+rVV10 single point with band energies, 6 runs (78 atoms, 18 k-points): from 15 s (bands at 42 k-points) to 2.6 min (bands at 320 k-points) on 16 vCPUs, summing to 5.8 min.", "BoltzTraP2, band interpolation and Boltzmann transport (78 atoms, 3 bands, 464 irreducible k-points): 5 s on 4 vCPUs (AMD EPYC).", "Together these used 94 vCPU-minutes."]}}